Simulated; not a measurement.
{"formula": "K2IBr", "space_group": "R-3m", "property": "lattice thermal conductivity", "of": {"temperature_K": 600}, "method": {"name": "the phonons' Boltzmann equation with three-phonon, four-phonon and isotope scattering, and wave-like tunnelling between branches, on forces from r²SCAN+rVV10", "program": "The DFT code, phono3py 4.13 and FourPhonon 1.3, with our own scripts for the force constants", "known_error": "In our tests near 300 K, some in PBEsol, crystals that were too anharmonic for this method or had imaginary modes came out at 0.3 to 4 times the measured value."}, "notes": ["I and Br are ordered here on sites with like surroundings, over which a real sample may mix them at random. The conductivity is the ordered model's. Scattering by disorder is left out, so the disordered alloy's may be several times lower, above all where it mixes unlike masses.", "Wavevectors q are in the reciprocal axes of the conventional cell.", "The values leave out spin–orbit coupling.", "The remaining notes are on the crystal's structure and ground state.", "The gap of a halide in r²SCAN+rVV10 is typically 25 to 35% too narrow, by our tests.", "With spin–orbit coupling a gap in r²SCAN+rVV10 is usually too narrow, so it needn't be nearer the real one than the gap without."], "caution": "Some of these results are doubtful; see the notes after them.", "structure": {"cell": {"a": 4.785, "c": 23.492}, "sites": [["K", "6c", 0, 0, 0.2439], ["I", "3a", 0, 0, 0], ["Br", "3b", 0, 0, 0.5]], "relaxed_in": "r²SCAN+rVV10", "starting_structure": "a calculated one from the Alexandria database"}, "values": {"conductivity_W_per_m_K": null}, "ground_state": {"method": "r²SCAN+rVV10", "program": "dft", "energy_above_hull_meV_per_atom": 6, "magnetic_order": "none"}, "notes_on_the_results": {"notes": ["The conductivity isn't settled, since in displacements as large as thermal motion's at 600 K the cubic forces are 45.5% of the harmonic ones, and we trust force constants of the lattice at rest only up to 30%. The fitted force constants give no imaginary phonon.", "Its phonons' widths are on average 12.9% of their frequencies, where we trust this perturbation theory only up to 8%. Without four-phonon scattering, whose calculated rates are unsure once they are so high, the mean width would be 4.4%. The solution itself came to 0.82 W/(m K), as a mean over directions. That and the figures below may be far off, and count as no values. In our tests, crystals that were too anharmonic mostly came out at 0.4 to 0.9 times their measured conductivities, but CuI at 4 times. The force constants were fitted to the forces in 108 randomly displaced supercells, with Born charges found by perturbation theory with r²SCAN.", "By direction, the solution came to 0.80 W/(m K) in the plane of a and b, and 0.85 along c.", "The heat capacity is 1.06 MJ/(m³ K). In displacements as large as classical thermal motion's, the cubic forces are 46% of the harmonic ones. The strongest bonds set that figure, which says little of a loosely held atom. Over all the modes, most of which carry little heat, the phonons' widths are on average 12.9% of their frequencies, and would be 4.4% without four-phonon scattering. Four-phonon collisions make 33% of the scattering of those that carry the heat.", "Half of the heat is carried by phonons below 34 cm⁻¹, and nine tenths below 60, in a spectrum that reaches 156 and whose widest gap runs from 84 to 101. Half is carried by free paths of over 6.7 nm, in modes that hold 4.1% of the heat capacity. Half is carried by phonons that are faster than 1.5 km/s, and half by those that live longer than 4.1 ps. These medians follow whichever modes still carry the heat, so more scattering can raise them.", "By frequency, in steps of 10 cm⁻¹ from zero, the shares of the heat are 7, 15, 21, 25, 17, 5, 5 and 3%, with 3% above 80. By branch, counted from the lowest at each wavevector, the first 6 carry 38, 31, 18, 5, 3 and 2%, and the other 6 together 3%.", "These are the 8 modes with the largest shares of the heat on this mesh of 3,249 wavevectors, each with its number of equivalent wavevectors, its frequency, speed and lifetime, and their joint share: branch 1 at q = (0, 1/19, 1/3), ×6, 8 cm⁻¹, 1.6 km/s, 47 ps, 1.3%; branch 2 at q = (1/19, 0, 1/3), ×6, 8 cm⁻¹, 1.7 km/s, 41 ps, 1.3%; branch 1 at q = (1/19, 1/19, 0), ×6, 9 cm⁻¹, 1.2 km/s, 86 ps, 1.2%; branch 3 at q = (0, 0, 1/3), ×2, 13 cm⁻¹, 2.6 km/s, 34 ps, 1.2%; branch 1 at q = (1/19, 1/19, 2/3), ×12, 14 cm⁻¹, 1.2 km/s, 49 ps, 1.1%; branch 2 at q = (1/19, 0, 0), ×6, 8 cm⁻¹, 2.4 km/s, 17 ps, 1.1%; branch 3 at q = (1/19, 0, 0), ×6, 13 cm⁻¹, 3.4 km/s, 7.2 ps, 1.0%; branch 2 at q = (1/19, 1/19, 1/3), ×12, 14 cm⁻¹, 2.3 km/s, 9.9 ps, 0.9%. The modes nearest Γ also stand for the longer waves that the mesh misses, so their shares, and those of the lowest frequencies, depend on the mesh. The four-phonon rates are sampled at random, so the lifetime and share of a mode that is scattered mostly that way can be far off.", "It would be 55% higher without four-phonon scattering, the same with one isotope of each element, and the same by relaxation times, which treat every collision as resisting the flow. Tunnelling between modes gives 14% of it, or 0.12 W/(m K), which is left out of the shares of the heat above. Our own correction for the longest sound waves, which phono3py's mesh samples poorly, gives 4% of the conductivity. In grains of 100 nm, whose walls scatter every phonon, it is 0.74 W/(m K), or 90% as much. That includes 0.12 W/(m K) of tunnelling, which was calculated again with the walls' scattering added to the modes' widths. Of the heat in those grains, tunnelling aside, half is carried below 35 cm⁻¹ and nine tenths below 62, and the lowest three branches carry 86%. With tunnelling, the conductivity within such a grain is 0.73 W/(m K) along a, 0.73 along b and 0.75 along c. Tunnelling isn't calculated again for the mean values without four-phonon scattering and with one isotope of each element, but is held at 0.12 W/(m K).", "By the fitted force constants, the lowest optical mode at Γ is 66 cm⁻¹, moving the atoms mostly perpendicular to c, with 52% of its kinetic energy on Br and 46% on I; and the lowest mode of the waves that double the cell, at q = (0, 1/2, 1), is 34 cm⁻¹, with 54% of its kinetic energy on I, 24% on K and 22% on Br. Under 40 cm⁻¹ the fit can be off by tens of cm⁻¹, and can hide a weak instability. A mode can be low because its atoms are heavy, so these shares needn't show which atom is held most loosely.", "At 600 K its phonons are strongly damped. Heat then also shifts their frequencies, which is left out, and can change the value by a third or more.", "A separate calculation of its harmonic spectrum, by frozen waves, found no imaginary mode at its own wavevectors."]}, "run_times": {"this_property": ["Drawing of randomly displaced supercells: 1 s on 4 vCPUs (AMD EPYC).", "r²SCAN+rVV10 single point, 104 runs: from 11 s (16 atoms, 2×2×2 k-mesh) to 34 s (32 atoms, 4 k-points) on 4 vCPUs (Intel Xeon), summing to 37 min.", "r²SCAN+rVV10 single point, 8 runs: from 7 s to 26 s (both of those: 28 atoms, 8 k-points) on 16 vCPUs (Intel Xeon), summing to 1.9 min.", "r²SCAN DFPT permittivity and Born charges with their ground state (4 atoms, 64 k-points, further k-points of its own for the field's response): 16 s on 4 vCPUs (Intel Xeon).", "phono3py and FourPhonon, phonon Boltzmann transport with three-phonon scattering and randomly sampled four-phonon processes, after a fit of force constants to given forces (4 atoms, 3,249 three-phonon q-points): 2.1 min on 16 vCPUs (AMD EPYC).", "Together these used 3.5 vCPU-hours."]}}